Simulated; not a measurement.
{"formula": "Fr2TlCuBr6", "space_group": "Fm-3m", "property": "electric field gradients and quadrupole couplings", "method": {"name": "r²SCAN+rVV10", "program": "dft", "known_error": "In our tests on 74 crystals, 83 quadrupole couplings of various elements lay typically 10% from the measured ones, and within 25% four times in five, though small ones can be far off."}, "notes": ["The gradients are for atoms at rest. Vzz is the tensor's principal value of largest size. A coupling is the size of eQVzz/h, for the isotope's tabulated quadrupole moment Q (Stone, IAEA, INDC(NDS)-0833, 2021).", "Spin–orbit coupling is left out, which can move the gradients at and beside Tl. In our tests it moved some heavy elements' by next to nothing, and Bi's in Bi₂Se₃ by over half.", "The remaining notes are on the crystal's structure and ground state.", "Nearly all the compounds of Fr from which the hull is built are copies of like elements' compounds, so a missing competing phase is likelier than usual.", "r²SCAN+rVV10 puts Cu's and Ag's filled d levels too high, so such a compound's gap is typically 1 to 2 eV too narrow, and can close."], "structure": {"cell": {"a": 10.873}, "sites": [["Fr", "8c", 0.25, 0.25, 0.25], ["Tl", "4a", 0, 0, 0], ["Cu", "4b", 0.5, 0.5, 0.5], ["Br", "24e", 0.2621, 0, 0]], "relaxed_in": "r²SCAN+rVV10", "starting_structure": "a guess, made by putting other elements into another crystal's structure, with its cell estimated from like compounds, by learned potentials and a fit to DFT's volumes"}, "values": {"sites": {"Fr": {"Vzz_1e21_V_per_m2": 0.0}, "Tl": {"Vzz_1e21_V_per_m2": 0.0}, "Cu": {"Vzz_1e21_V_per_m2": 0.0}, "Br": {"Vzz_1e21_V_per_m2": 37.7, "asymmetry": 0.0, "Vzz_axis": "along ⟨100⟩ (along its bonds to Cu and Tl)", "isotope": "79Br", "quadrupole_coupling_size_MHz": 281, "highest_NQR_line_MHz": 141}}}, "ground_state": {"method": "r²SCAN+rVV10", "program": "dft", "energy_above_hull_meV_per_atom": 0, "magnetic_order": "none"}, "notes_on_the_results": {"notes": ["Among the atoms of Br, Vzz lies along 3 different directions.", "By Löwdin's projections, Br's p orbital along the axis of Vzz holds 1.61 electrons, and the two across it 1.94 each on average. These counts move charge from anions to cations, so they compare only between sites with like neighbours, and to about 0.03 electron. In our tests such counts followed large changes of a gradient, but not always those of about 10%."]}, "run_times": {"this_property": ["r²SCAN+rVV10 single point with electric field gradients, 2 runs (10 atoms): 20 s (9×9×9 k-mesh) and 21 s (11×11×11 k-mesh) on 16 vCPUs (Intel Xeon).", "r²SCAN+rVV10 single point (10 atoms, 7×7×7 k-mesh): 49 s on 4 vCPUs (Intel Xeon).", "Together these used 14 vCPU-minutes."]}}